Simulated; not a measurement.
{"formula": "Y5Ge3C", "space_group": "P6_3/mcm", "property": "relaxed structure and formation energy", "method": {"name": "r²SCAN", "program": "dft", "known_error": "On alloys and other crystals with few anions or none in our tests, it missed measured formation enthalpies by 0.05 eV per atom and volumes by 1.5% on average. Its competing phases and elements may have used one too. Put on one zero, their energies agreed within 0.13 meV per atom in nine of ten, but about one magnetic run in fifty ended in another state."}, "notes": ["A learned potential took the relaxation's first steps, and DFT finished it. No distortion of lower symmetry was looked for, except any that an order of spins or orbitals brings, so the crystal may be unstable against one.", "The hull is built from a list of measured and predicted phases of these elements, in the same method. Most of those were relaxed by a learned potential and then loosely by DFT, which in a few left the potential's cell as it was.", "In our tests the cohesive energies of 22 transition metals missed by 0.4 eV per atom on average, and a compound carries its elements' errors in proportion.", "The states at the Fermi level are averaged over about 0.1 eV.", "A label such as Y1 counts that element's sites, in the structure's order.", "Our list of phases has no other structure of this formula, so none was compared."], "structure": {"cell": {"a": 8.479, "c": 6.523}, "sites": [["Y", "4d", "1/3", "2/3", 0], ["Y", "6g", 0.2205, 0, 0.25], ["Ge", "6g", 0.5892, 0, 0.25], ["C", "2b", 0, 0, 0]], "relaxed_in": "r²SCAN", "before_relaxation": {"source": "a calculated one from the Materials Project", "space_group": "P6_3/mcm", "cell": {"a": 8.488, "c": 6.505}, "sites": [["Y", "4d", "1/3", "2/3", 0], ["Y", "6g", 0.2209, 0, 0.25], ["Ge", "6g", 0.5907, 0, 0.25], ["C", "2b", 0, 0, 0]]}}, "values": {"formation_energy_eV_per_atom": -0.862, "energy_above_hull_meV_per_atom": 34, "cohesive_energy_eV_per_atom": 5.29, "band_gap_eV": 0.0, "states_at_fermi_level_per_eV_per_atom": 0.7, "unenhanced_sommerfeld_coefficient_mJ_per_K2_per_mol_of_atoms": 1.65, "density_g_per_cm3": 5.52, "volume_Å3_per_atom": 22.56, "magnetic_order": "none", "dimensions_of_bonding": 3, "is_polar": false, "nearest_neighbours_Å": {"Y–C": 2.48, "Y–Ge": 3.02}, "neighbours": {"Y1": "6 Ge at 3.04 Å and 2 Y at 3.26 Å", "Y2": "2 C at 2.48 Å (82° apart), 5 Ge (2 at 3.02, 1 at 3.13 and 2 at 3.64 Å) and 2 Y at 3.24 Å", "Ge": "9 Y (7 at 3.02 to 3.13 and 2 at 3.64 Å) and 2 Ge at 3.59 Å", "C": "6 Y at 2.48 Å [CY₆ octahedron, angles 81 to 99°]"}, "lowest_mixture_of_other_formulas": [{"formula": "Y4Ge3", "space_group": "I-43d", "share_of_atoms": 0.518, "formation_energy_eV_per_atom": -1.013, "structure_is_by_analogy": true}, {"formula": "Y15Ge9C", "space_group": "P6_3mc", "share_of_atoms": 0.309, "formation_energy_eV_per_atom": -0.936, "structure_is_by_analogy": true}, {"formula": "Y3C4", "space_group": "P4/mnc", "share_of_atoms": 0.173, "formation_energy_eV_per_atom": -0.475, "structure_is_from": "the Materials Project"}], "energy_above_that_mixture_meV_per_atom": 34}, "notes_on_the_results": {"notes": ["The formation energy is relative to hcp Y (ferromagnetic in r²SCAN, unlike the real metal; the moments lower it by about 40 meV per atom), diamond Ge and graphite.", "The relaxed crystal is itself among the listed phases, one from the Materials Project, and the Materials Project or the COD lists a sample in its space group.", "No lower state came from starting with parallel spins."]}, "run_times": {"relaxation_and_ground_state": ["r²SCAN single point, 5 runs (18 atoms): from 12 s (150 k-points, light settings) to 62 s (150 k-points, spin-polarised, light settings) on 4 vCPUs, summing to 2.7 min.", "r²SCAN relaxation (18 atoms, 150 k-points, 4 steps): 21 s on 4 vCPUs (Intel Xeon 6975P-C).", "r²SCAN single point with band energies (18 atoms, 150 k-points, bands at 68 k-points): 34 s on 4 vCPUs (Intel Xeon 6975P-C).", "Together these used 14 vCPU-minutes."]}}